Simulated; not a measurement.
{"formula": "YAg2Zn9", "space_group": "R-3m", "property": "plasma frequency and Fermi velocity", "method": {"name": "r²SCAN", "program": "The DFT code and BoltzTraP2 26.3.1", "known_error": "In our tests on 28 metals, its plasma frequencies missed the measured ones by 13% in the median and were mostly too high, most of all in the magnets Fe and FeSn, at 1.7 and 2.6 times the measured."}, "notes": ["BoltzTraP2 interpolated the bands from 2128 irreducible k-points. The sums over the Fermi surface are at 300 K, without spin–orbit coupling. The plasma frequency is Drude's, unscreened. All electrons are taken to have one mean free path λ, which isn't calculated. Correlations that make electrons heavier are left out."], "values": {"plasma_frequency_eV": 3.78, "rms_fermi_velocity_1e5_m_per_s": 6.54, "resistivity_times_mean_free_path_1e-16_ohm_m2": 23.6, "lowest_plasma_frequency_eV": 3.52, "highest_plasma_frequency_eV": 3.9, "resistivity_times_mean_free_path_along_best_axis_1e-16_ohm_m2": 21.9, "resistivity_times_mean_free_path_along_worst_axis_1e-16_ohm_m2": 27.8}, "structure": {"cell": {"a": 5.155, "c": 24.656}, "sites": [["Y", "3a", 0, 0, 0], ["Ag", "6c", 0, 0, 0.1376], ["Zn", "3b", 0, 0, 0.5], ["Zn", "6c", 0, 0, 0.3334], ["Zn", "18h", 0.1641, 0.8359, 0.2472]], "relaxed_in": "r²SCAN", "starting_structure": "a calculated one from the Alexandria database"}, "ground_state": {"method": "r²SCAN", "program": "dft", "energy_above_hull_meV_per_atom": 46, "magnetic_order": "none"}, "notes_on_the_results": {"notes": ["The plasma frequency is 3.90 eV in the ab plane and 3.52 along c, with a root mean square of 3.78. On their own k-mesh, these sums have 0.20 states per eV and atom at the Fermi level.", "The resistivity times λ is 21.9 × 10⁻¹⁶ Ω m² in the ab plane and 27.8 along c, with a harmonic mean of 23.6."]}, "run_times": {"this_property": ["r²SCAN single point with band energies (12 atoms, 256 k-points, bands at 58 k-points): 19 s on 4 vCPUs (Intel Xeon).", "r²SCAN single point with band energies, 9 runs (12 atoms, 256 k-points): from 11 s (bands at 132 k-points) to 33 s (bands at 320 k-points) on 16 vCPUs, summing to 3.2 min.", "BoltzTraP2, band interpolation and Boltzmann transport, 5 runs (12 atoms, 3 bands): from 4 s (58 irreducible k-points) to 26 s (2,128 irreducible k-points) on 4 vCPUs (AMD EPYC), summing to 47 s.", "Together these used 56 vCPU-minutes."]}}